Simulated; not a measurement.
{"formula": "Mg2GaCr3S8", "space_group": "R-3m", "property": "electric field gradients and quadrupole couplings", "method": {"name": "r²SCAN", "program": "dft", "known_error": "In our tests on 74 crystals, none a known magnet or with a U, 83 quadrupole couplings lay typically 10% from the measured ones, but small ones can be far off, and in four salts with nearly degenerate d orbitals Fe's Mössbauer splittings were mostly 1.6 to 3 times too large."}, "notes": ["The gradients are for atoms at rest. Vzz is the tensor's principal value of largest size. A coupling is the size of eQVzz/h, for the isotope's tabulated quadrupole moment Q (Stone, IAEA, INDC(NDS)-0833, 2021). A site's number counts its element's sites in the structure's order.", "The gradients are those of the magnetic state, whose order, uneven filling of the orbitals or slight distortion can give a site a gradient or an asymmetry that the structure's symmetry forbids. Where it makes a site's atoms differ, the largest is given. An NQR line leaves out the hyperfine field of that order, which would split it.", "The remaining notes are on the crystal's structure and ground state.", "r²SCAN can choose the wrong magnetic order, or give one to a crystal that really has none."], "caution": "Some of these results are doubtful; see the notes after them.", "structure": {"cell": {"a": 7.217, "c": 17.694}, "sites": [["Mg", "6c", 0, 0, 0.3756], ["Ga", "3a", 0, 0, 0], ["Cr", "9d", 0.5, 0, 0.5], ["S", "6c", 0, 0, 0.2378], ["S", "18h", 0.151, 0.849, 0.0887]], "relaxed_in": "r²SCAN", "starting_structure": "a calculated one from the Materials Project"}, "values": {"sites": {"Mg": {"Vzz_1e21_V_per_m2": 0.029, "asymmetry": 0.0, "isotope": "25Mg", "quadrupole_coupling_size_MHz": 0.14, "highest_NQR_line_MHz": 0.042}, "Ga": {"Vzz_1e21_V_per_m2": -0.84, "asymmetry": 0.0, "Vzz_axis": "along c", "isotope": "69Ga", "quadrupole_coupling_size_MHz": 3.49, "highest_NQR_line_MHz": 1.75}, "Cr": {"Vzz_1e21_V_per_m2": -1.0, "asymmetry": 0.61, "isotope": "53Cr", "quadrupole_coupling_size_MHz": 3.63, "highest_NQR_line_MHz": 1.92}, "S1": {"Vzz_1e21_V_per_m2": -0.78, "asymmetry": 0.0, "isotope": "33S", "quadrupole_coupling_size_MHz": 1.31, "highest_NQR_line_MHz": 0.657}, "S2": {"Vzz_1e21_V_per_m2": 1.67, "asymmetry": 0.96, "isotope": "33S", "quadrupole_coupling_size_MHz": 2.8, "highest_NQR_line_MHz": 1.6}}}, "ground_state": {"method": "r²SCAN", "program": "dft", "energy_above_hull_meV_per_atom": 28, "magnetic_order": "antiferromagnetic"}, "notes_on_the_results": {"notes": ["By Löwdin's projections, Ga's p orbital along the axis of Vzz holds 0.58 electrons, and the two across it 0.57 each on average. These counts move charge from anions to cations, so they compare only between sites with like neighbours, and to about 0.03 electron. In our tests an imbalance of under 0.2 electron followed the gradient poorly.", "Where the asymmetry is near 1, Vzz's sign and axis say little.", "The remaining notes are on the crystal's structure and ground state.", "Without a U, the gap in r²SCAN of a compound with moments on an open d shell can be several times too narrow."]}, "run_times": {"this_property": ["r²SCAN single point with electric field gradients (28 atoms, 98 k-points, spin-polarised): 33 s on 16 vCPUs (AMD EPYC).", "r²SCAN single point (28 atoms, 98 k-points, spin-polarised): 54 s on 16 vCPUs (AMD EPYC).", "Together these used 23 vCPU-minutes."]}}